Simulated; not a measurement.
{"formula": "RbNa3Ag2Sb2", "space_group": "Pm", "property": "spin–orbit splittings at the band edges", "method": {"name": "r²SCAN with spin–orbit coupling", "program": "dft", "known_error": "In our tests on 11 semiconductors with no atom heavier than tellurium, r²SCAN's split-off energies were typically 5% under the measured ones (in Carrier and Wei, arXiv:cond-mat/0403409), while its gaps are usually too narrow, and its spin splittings have had only one test against measurement (Sakano et al., arXiv:1205.3005)."}, "notes": ["The bands, and so the gap, were made self-consistent with spin–orbit coupling, with no atom moved.", "Coordinates of k are in the reciprocal axes of the conventional cell.", "The remaining notes are on the crystal's structure and ground state.", "Without spin–orbit coupling, a narrow gap in r²SCAN+rVV10 of a compound of Sb, Te, Hg or Tl can be too wide as well as too narrow."], "values": {"r²SCAN_gap_without_the_coupling_eV": 0.83, "r²SCAN_gap_with_the_coupling_eV": 0.78, "valence_top_at": "near k = (0, 0.01, 0.5)", "conduction_bottom_at": "Γ", "valence_spin_splitting_meV": 6, "valence_spin_splitting_coefficient_α_eV_Å": 0.27, "conduction_spin_splitting_meV": 0, "conduction_spin_splitting_coefficient_α_eV_Å": 0.1}, "structure": {"cell": {"a": 5.911, "b": 5.776, "c": 6.896, "beta": 101.52}, "sites": [["Rb", "1a", 0, 0, 0], ["Na", "1a", 0.3812, 0, 0.6644], ["Na", "1b", 0.1094, 0.5, 0.3595], ["Na", "1b", 0.7534, 0.5, 0.676], ["Ag", "2c", 0.5636, 0.2531, 0.19], ["Sb", "1a", 0.8316, 0, 0.4757], ["Sb", "1b", 0.3186, 0.5, 0.8865]], "relaxed_in": "r²SCAN+rVV10", "starting_structure": "a calculated one from the Open Quantum Materials Database"}, "ground_state": {"method": "r²SCAN+rVV10", "program": "dft", "energy_above_hull_meV_per_atom": 40, "magnetic_order": "none"}, "notes_on_the_results": {"notes": ["Without the coupling, neither edge is a threefold level that lies clear of the other bands, so no split-off energy is given.", "Spins at the valence edge: the band's two branches lie 6.0 meV apart. The edge lies 0.011 Å⁻¹ from the zone-boundary point k = (0, 0, 0.5), where time reversal makes them meet, and under 1 meV higher than the band there. Near that point they part by 2αk, with a linear coefficient α of 0.27 eV Å along [0 1 0] and next to nothing across it. The spins keep mostly to one axis, along [1 0 1]. Their component along it makes up 100% of their squared length, with each direction of k weighted by its splitting squared. Rashba's pattern makes up 44% of the spins' squared length, with the same weights.", "Spins at the conduction edge: the band's two branches lie within 1 meV of each other. Near Γ they part by 2αk, with a linear coefficient α of 0.10 eV Å along [0 0 1], under 0.05 along [0 1 0], and next to nothing at right angles to both. The spins mix Rashba's pattern with Dresselhaus's. Their component along any one axis makes up at most 80% of their squared length, with each direction of k weighted by its splitting squared. Rashba's pattern makes up 39% of the spins' squared length, with the same weights."]}, "run_times": {"this_property": ["r²SCAN single point, 2 runs (8 atoms): 12 s (40 k-points) and 27 s (168 k-points) on 4 vCPUs (Intel Xeon).", "r²SCAN single point with band energies (8 atoms, 120 k-points, bands at 172 k-points): 19 s on 16 vCPUs (Intel Xeon).", "r²SCAN single point with band energies (8 atoms, 120 k-points, bands at 20 k-points): 24 s on 4 vCPUs (Intel Xeon).", "r²SCAN+SOC single point with band energies (8 atoms, 60 k-points, with a search for the band edges over many further k-points): 54 s on 16 vCPUs (Intel Xeon).", "Together these used 24 vCPU-minutes."]}}